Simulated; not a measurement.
{"formula": "PdSn3", "space_group": "Cmce", "property": "surface energy and work function", "of": {"face": "(1 1 0)", "termination": "half a plane of Sn, with Pd at 0.53 Å beneath it as cut"}, "method": {"name": "r²SCAN on a slab", "program": "dft", "known_error": "In our r²SCAN tests, work functions were 0.2 eV too low on average and up to 0.7 (37 faces of 16 crystals), and five elements' mean surface energies within 21% of measurement; compounds' are untested."}, "notes": ["The surface stress is rough: in our test on one face of a metal, it went from 0.8 to 1.9 N/m with the mesh and the thickness.", "The cut leaves half of one plane on each side, and a face that ends in a whole plane can have very different values.", "The cut breaks 24.8 Sn–Sn (2.97 to 3.62 Å), 13.2 Pd–Sn (2.81 to 2.86 Å) and 1.7 Pd–Pd (2.96 Å) bonds per nm², for the two new faces together.", "The slab is bare and stoichiometric. A learned potential (PET-OMat) chose its cut and starting positions, from which r²SCAN relaxed it. A reconstruction may have been missed, and no other thickness was tried.", "The values leave out spin–orbit coupling.", "The remaining notes are on the crystal's structure and ground state.", "r²SCAN puts grey tin, the reference for Sn, about 0.1 eV per atom too far below white tin, the metal (against the real difference in Mehl et al., arXiv:2010.07168). So a metal's formation energy can be about 0.1 eV too high for each Sn atom, as our fit to measured intermetallics also finds, with a wide scatter. That changes its energy above the hull only where elemental Sn is a competing phase."], "values": {"surface_energy_J_per_m2": 0.65, "work_function_eV": 4.2, "tensile_surface_stress_averaged_over_directions_N_per_m": 0.2, "outer_atoms_move_out_from_slab_middle_A": {"Sn": -0.59}}, "structure": {"cell": {"a": 17.357, "b": 6.486, "c": 6.527}, "sites": [["Pd", "8d", 0.0854, 0, 0], ["Sn", "8f", 0, 0.161, 0.3385], ["Sn", "16g", 0.1681, 0.1694, 0.6719]], "relaxed_in": "r²SCAN", "starting_structure": "a measured one from the Crystallography Open Database", "slab": {"atoms": 32, "thickness_A": 12.2, "surface_cell": {"a": 6.53, "b": 9.26, "gamma": 90.0}}}, "ground_state": {"method": "r²SCAN", "program": "dft", "energy_above_hull_meV_per_atom": 50, "magnetic_order": "none"}, "notes_on_the_results": {"notes": ["Another cut of this face gives 0.57 J/m²."]}, "run_times": {"this_property": ["The learned potential PET-OMat, first guess at the structure, which DFT may not use (16 atoms): 9 s on 4 vCPUs (Intel Xeon).", "The learned potential PET-OMat, screening and relaxations of candidate slabs, 3 runs (at most 112 atoms): from 81 s (1 face) to 4.9 min (14 faces) on 16 vCPUs (AMD EPYC), summing to 7.7 min.", "r²SCAN relaxation in a fixed cell, 6 runs (cell with vacuum): from 58 s (32 atoms, 36 k-points, 5 steps) to 2.4 min (64 atoms, 12 k-points, 7 steps) on 16 vCPUs (AMD EPYC), summing to 8.7 min.", "r²SCAN single point, 10 runs: from 26 s (16 atoms, 810 k-points) to 3.1 min (64 atoms, 30 k-points, cell with vacuum) on 16 vCPUs (AMD EPYC), summing to 12 min.", "Together these used 7.5 vCPU-hours.", "These runs were for 6 cuts of its faces together."]}}